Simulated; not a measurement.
{"formula": "Dy2CuGe6", "space_group": "Amm2", "property": "electric field gradients and quadrupole couplings", "method": {"name": "r²SCAN", "program": "our DFT code", "known_error": "In our tests on 74 crystals, 83 quadrupole couplings of various elements lay typically 10% from the measured ones, and within 25% four times in five, though small ones can be far off."}, "notes": ["The gradients are for atoms at rest. Vzz is the tensor's principal value of largest size. A coupling is the size of eQVzz/h, for the isotope's tabulated quadrupole moment Q (Stone, IAEA, INDC(NDS)-0833, 2021). A site's number counts its element's sites in the structure's order.", "In our tests on five metals of lanthanides with 4f in the core, each relaxed in both codes, our DFT code's and VASP's gradients at atoms other than the lanthanide and Pt differed by up to a quarter, and small ones and their asymmetries by more.", "Any hyperfine field from the 4f moments of Dy is left out.", "The remaining notes are on the crystal's structure and ground state.", "Dy is calculated as trivalent, with its 4f electrons held in the core, so their moment and levels are left out. Its PAW file is pslibrary's, regenerated with an added f projector that was set by agreement with VASP."], "caution": "Some of these results are doubtful; see the notes after them.", "values": {"sites": {"Dy1": {"Vzz_1e21_V_per_m2": null}, "Dy2": {"Vzz_1e21_V_per_m2": null}, "Cu": {"Vzz_1e21_V_per_m2": -1.02, "asymmetry": 0.25, "Vzz_axis": "along c (towards a neighbouring Ge)", "isotope": "63Cu", "quadrupole_coupling_size_MHz": 5.44, "highest_NQR_line_MHz": 2.75}, "Ge1": {"Vzz_1e21_V_per_m2": -9.46, "asymmetry": 0.48, "isotope": "73Ge", "quadrupole_coupling_size_MHz": 44.8, "highest_NQR_line_MHz": 7.33}, "Ge2": {"Vzz_1e21_V_per_m2": 6.68, "asymmetry": 0.85, "isotope": "73Ge", "quadrupole_coupling_size_MHz": 31.7, "highest_NQR_line_MHz": 4.95}, "Ge3": {"Vzz_1e21_V_per_m2": -8.59, "asymmetry": 0.93, "isotope": "73Ge", "quadrupole_coupling_size_MHz": 40.7, "highest_NQR_line_MHz": 6.28}, "Ge4": {"Vzz_1e21_V_per_m2": -6.31, "asymmetry": 0.95, "isotope": "73Ge", "quadrupole_coupling_size_MHz": 29.9, "highest_NQR_line_MHz": 4.6}, "Ge5": {"Vzz_1e21_V_per_m2": 5.83, "asymmetry": 0.61, "isotope": "73Ge", "quadrupole_coupling_size_MHz": 27.6, "highest_NQR_line_MHz": 4.46}, "Ge6": {"Vzz_1e21_V_per_m2": -10.2, "asymmetry": 0.04, "isotope": "73Ge", "quadrupole_coupling_size_MHz": 48.4, "highest_NQR_line_MHz": 8.07}}}, "structure": {"cell": {"a": 4.073, "b": 4.004, "c": 21.279}, "sites": [["Dy", "2a", 0, 0, 0], ["Dy", "2a", 0, 0, 0.3341], ["Cu", "2b", 0.5, 0, 0.5555], ["Ge", "2a", 0, 0, 0.615], ["Ge", "2a", 0, 0, 0.7305], ["Ge", "2b", 0.5, 0, 0.1155], ["Ge", "2b", 0.5, 0, 0.2315], ["Ge", "2b", 0.5, 0, 0.4471], ["Ge", "2b", 0.5, 0, 0.8759]], "relaxed_in": "r²SCAN", "starting_structure": "a calculated one from the Materials Project"}, "ground_state": {"method": "r²SCAN", "program": "our DFT code", "energy_above_hull_meV_per_atom": 59, "magnetic_order_without_4f_moments": "none"}, "notes_on_the_results": {"notes": ["In 10²¹ V/m², Vzz comes out as +4.54 (asymmetry 0.91) at Dy1 and +3.69 (asymmetry 0.41) at Dy2. That isn't given as a value, since the 4f electrons are frozen as a round shell, which leaves out their own gradient.", "By Löwdin's projections, Cu's d orbitals hold 9.66 electrons, and dxy + dx²−y² − (dxz + dyz)/2 − dz² is 0.00, with z along the axis of Vzz. These counts move charge from anions to cations, so they compare only between sites with like neighbours, and to about 0.03 electron. A positive imbalance makes Vzz more positive, but uneven p orbitals, which aren't counted, often outweigh it.", "At Ge1, Ge2, Ge3, Ge4, Ge5 and Ge6, a coarser mesh of k-points may change the gradient by up to a quarter, or by 0.04 × 10²¹ V/m² where it is small.", "Where the asymmetry is near 1, Vzz's sign and axis say little."]}, "run_times": {"this_property": ["Our DFT code, r²SCAN single point with electric field gradients, 2 runs (9 atoms): 29 s (1,404 k-points) and 44 s (2,340 k-points) on 16 vCPUs (AMD EPYC).", "Our DFT code, r²SCAN single point (9 atoms, 560 k-points): 71 s on 4 vCPUs (AMD EPYC).", "Together these used 24 vCPU-minutes."]}}